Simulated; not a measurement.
{"formula": "CdSiAsP", "space_group": "Cc", "property": "self-trapping of a carrier as a small polaron", "of": {"carrier": "hole"}, "method": {"name": "r²SCAN supercell at one k-point, searched from several distortions in PBEsol, with the carrier's self-interaction avoided by taking its energy from an orbital of the distorted, neutral cell and its forces from a run with a twentieth of it", "program": "VASP 6.6.1, with our DFT code for the permittivities", "known_error": "In 34 cases in oxides and halides, of which only three were free holes, it agreed with measurement on whether a carrier traps itself."}, "notes": ["A starting distortion around a single atom was calculated for As and P, and for no other element. The valence-band top is mixed with Cd's 4d levels, which r²SCAN puts too high. That favours a free hole, so a hole that would trap itself may have been missed.", "The remaining notes are on the crystal's structure and ground state.", "The gap in r²SCAN is typically 20 to 30% too narrow, by our tests."], "values": {"trapping_energy_eV": 0.0}, "structure": {"cell": {"a": 8.217, "b": 8.213, "c": 6.694, "beta": 127.05}, "sites": [["Cd", "4a", 0, 0.1332, 0], ["Si", "4a", 0.0128, 0.38, 0.5], ["As", "4a", 0.1545, 0.1443, 0.7493], ["P", "4a", 0.1121, 0.3991, 0.251]], "relaxed_in": "r²SCAN", "starting_structure": "a calculated one from the Open Quantum Materials Database"}, "ground_state": {"method": "r²SCAN", "program": "our DFT code", "energy_above_hull_meV_per_atom": 3, "magnetic_order": "none"}, "notes_on_the_results": {"notes": ["The supercell has 48 atoms, and its images lie 10.6 Å apart. In that cell, at one mean-value k-point, away from Γ, VASP relaxed two starting distortions with PBEsol, in which none bound the hole, and then the likeliest of them with r²SCAN. In r²SCAN, at that k-point, the undistorted cell's highest filled orbital is 43% on As, 35% on P, 16% on Cd and 6% on Si, counting only what lies within spheres about the atoms.", "No self-trapped hole was found. From the likeliest starting structure it spread too far to count as localised in both functionals, even when the forces that it exerts on the atoms were artificially increased. So the trapping energy is given as 0. A large polaron, wider than the cell, isn't ruled out."]}, "run_times": {"this_property": ["Our DFT code, r²SCAN single point (8 atoms, 60 k-points): 10 s on 4 vCPUs (AMD EPYC).", "Our DFT code, r²SCAN DFPT Γ-point phonons, permittivity and Born charges with their ground state (8 atoms, 128 k-points, further k-points of its own for the field's response): 90 s on 16 vCPUs (AMD EPYC).", "pydefect, finite-size charge corrections: 2 s on 4 vCPUs (AMD EPYC)."]}}